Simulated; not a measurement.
{"formula": "Sc5ZrCu4", "space_group": "P4/mmm", "property": "magnetic moments under pressure", "method": {"name": "r²SCAN, from cells of slightly less and more volume with the shape and atoms relaxed, at 0 K", "program": "dft", "known_error": "In our tests of r²SCAN on three strongly magnetic metals, the net moment's fall with pressure was within 12% of the measured one in two of them, but three times too small in YFe₂, and in 29 crystals whose d ln m/d ln V was 1 or more, another meta-GGA found no magnetic order in half, and typically differed by a factor of two in the rest."}, "caution": "The crystal's structure or ground state is in some doubt; see the notes after the results.", "structure": {"cell": {"a": 3.225, "c": 17.607}, "sites": [["Sc", "1a", 0, 0, 0], ["Sc", "2g", 0, 0, 0.1843], ["Sc", "2g", 0, 0, 0.3698], ["Zr", "1d", 0.5, 0.5, 0.5], ["Cu", "2h", 0.5, 0.5, 0.0915], ["Cu", "2h", 0.5, 0.5, 0.2767]], "relaxed_in": "r²SCAN", "starting_structure": "a calculated one from the Alexandria database"}, "values": {"log_moment_slope_with_log_volume": null, "hydrostatic_bulk_modulus_GPa": 86.3}, "ground_state": {"method": "r²SCAN", "program": "dft", "energy_above_hull_meV_per_atom": 20, "magnetic_order": "antiferromagnetic", "kind_of_order_is_decided_in_this_method": false}, "notes_on_the_results": {"notes": ["With 2% less and more volume (steps of 0.02 in ln V), and the shape and atoms relaxed, in the same magnetic order, the pressure changes by +1.77 and −1.68 GPa, which is a bulk modulus of 86.3 GPa. Each 1% of volume changes a by 0.33% and c by 0.34%.", "The moments are lost when squeezed, so no slope is given. From the squeezed cell to the stretched one, the integral of the spin density's size is 0.011, 0.056 and 0.068 μB per atom.", "The remaining notes are on the crystal's structure and ground state.", "The magnetic order is undecided, since the lowest states are too close to rank with confidence. Only some starts reach its moments, and DFT often gives such a metal moments that the real one lacks, so this one's may not be real."]}, "run_times": {"this_property": ["r²SCAN relaxation in a fixed cell, 6 runs (20 atoms, 256 k-points, spin-polarised): from 42 s (1 step) to 3.2 min (3 steps) on 16 vCPUs (AMD EPYC), summing to 12 min."]}}